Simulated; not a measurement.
{"formula": "As2Te3", "space_group": "C2/m", "property": "a calculation that gave no result", "of": {"calculation": "band gap's change with temperature"}, "method": {"name": "the non-adiabatic theory of Allen, Heine and Cardona, with r²SCAN's electrons and harmonic phonons from displaced atoms in a supercell", "program": "dft"}, "notes": ["The remaining notes are on the crystal's structure and ground state.", "Without spin–orbit coupling, a narrow gap in r²SCAN+rVV10 of a compound of Sb, Te, Hg or Tl can be too wide as well as too narrow.", "With spin–orbit coupling a gap in r²SCAN+rVV10 is usually too narrow, so it needn't be nearer the real one than the gap without."], "structure": {"cell": {"a": 14.626, "b": 4.022, "c": 9.992, "beta": 94.76}, "sites": [["As", "4i", 0.1181, 0, 0.4388], ["As", "4i", 0.2951, 0, 0.8587], ["Te", "4i", 0.1284, 0, 0.9681], ["Te", "4i", 0.2787, 0, 0.336], ["Te", "4i", 0.4649, 0, 0.7119]], "relaxed_in": "r²SCAN+rVV10", "starting_structure": "a measured one from the Crystallography Open Database"}, "ground_state": {"method": "r²SCAN+rVV10", "program": "dft", "energy_above_hull_meV_per_atom": 0, "magnetic_order": "none"}, "notes_on_the_results": {"notes": ["The long polar waves need the crystal's Born charges, which couldn't be had. The response to a field didn't converge with the k-points."]}, "run_times": {"this_calculation": ["r²SCAN single point (10 atoms, 120 k-points): 33 s on 4 vCPUs (Intel Xeon).", "r²SCAN DFPT permittivity and Born charges with their ground state (10 atoms, 120 k-points, 864-point k-mesh for the field's response in a reduced basis): 17 min on 16 vCPUs (Intel Xeon).", "r²SCAN DFPT permittivity and Born charges with their ground state (10 atoms, 576 k-points, 3,744-point k-mesh for the field's response in a reduced basis): 48 min on 32 vCPUs (Intel Xeon).", "The learned potential PET-OMAD, relaxation, and quasi-harmonic phonons in supercells (10-atom unit cell): 84 s on 4 vCPUs (AMD EPYC).", "r²SCAN+rVV10 single point, 4 runs (10 atoms, 120 k-points): 54 to 56 s each on 4 vCPUs (Intel Xeon), summing to 3.6 min.", "r²SCAN+rVV10 single point with band energies, 4 runs (10 atoms, 96 k-points): from 19 s to 25 s (both of those: bands at 63 k-points) on 16 vCPUs, summing to 93 s.", "Together these used 31 vCPU-hours."]}}